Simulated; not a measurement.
{"formula": "Ca2Zn4GaSi3", "space_group": "P-4m2", "property": "orbital make-up of the electronic states", "method": {"name": "r²SCAN, with Löwdin's projections of the states", "program": "our DFT code", "known_error": "In our tests on 61 crystals, our DFT code and VASP agreed within 0.05 eV on a centre and 1 point on a share nine times in ten, but another choice of orbitals often changes a share by 10 to 60% of itself, and typically moves a centre by 0.1 eV, or by 0.3 for an early metal's d and 0.7 for a metal's p."}, "notes": ["Our DFT code projects the states on free atoms' orbitals, made orthogonal by Löwdin's method, and our own script averages over energy, so counts and shares are approximate.", "A shell's centre is the mean energy of the middle 80% of its filled states, over all its element's atoms, and its marks are the means around their 10% and 90% points. Its count includes its share of the bonds, so a formally empty shell has one too.", "In our tests against measurement (in arXiv:1505.05245 and arXiv:2007.11150), r²SCAN put the d states of Zn and Cd 1.6 to 3.2 eV too high.", "Energies are from the Fermi level, and states are counted down to −17 eV. A shell may have gaps between its marks, so its centre is a mean and needn't be a level. Weight in a distant band can pull a mark far out, and the centre too.", "Densities of states are of both spins, and are converged to about 5%, except beside narrow peaks and in dips. Those at the Fermi level are averaged over about 0.1 eV, so beside a steep edge they take in its tail.", "The rest of the states lies in shells that aren't named, such as most elements' outer s, or in no orbital, as between the atoms. Most metals' empty p shells aren't projected on, so their neighbours' counts and shares take in part of that weight.", "The empty d shell of Ca is projected on for the shares, and not for the counts.", "The d shell of Ca is wide enough to take in part of the neighbours' states, so its weight at the Fermi level can be too high."], "values": {"filled_shells": {"Zn 3d": {"electrons_per_atom": 9.9, "centre_eV": -7.99, "lower_mark_eV": -8.4, "upper_mark_eV": -7.6}, "Ga 4s": {"electrons_per_atom": 1.5, "centre_eV": -6.47, "lower_mark_eV": -10.4, "upper_mark_eV": -1.7}, "Ga 4p": {"electrons_per_atom": 2.9, "centre_eV": -3.6, "lower_mark_eV": -9.0, "upper_mark_eV": -0.8}, "Si 3p": {"electrons_per_atom": 3.9, "centre_eV": -3.19, "lower_mark_eV": -7.0, "upper_mark_eV": -1.0}}, "states_at_the_fermi_level_per_eV_per_atom": 0.18, "mean_states_per_eV_per_atom_in_ranges_from_the_fermi_level": {"−1.5 to 0 eV": 0.27, "−0.3 to 0 eV": 0.18, "0 to 0.3 eV": 0.21, "0 to 1.5 eV": 0.24}, "shares_at_the_fermi_level_percent": {"Si 3p": 41, "Ca 3d": 19, "Ga 4p": 13, "Ga 4s": 5, "Zn 3d": 2, "the rest": 20}, "states_at_the_fermi_level_per_eV_per_atom_of_its_element": {"Ca 3d": 0.17, "Zn 3d": 0.011, "Ga 4s": 0.084, "Ga 4p": 0.23, "Si 3p": 0.25}}, "structure": {"cell": {"a": 4.121, "c": 10.601}, "sites": [["Ca", "2g", 0, 0.5, 0.2463], ["Zn", "1a", 0, 0, 0], ["Zn", "1b", 0.5, 0.5, 0], ["Zn", "2g", 0, 0.5, 0.6393], ["Ga", "1c", 0.5, 0.5, 0.5], ["Si", "1d", 0, 0, 0.5], ["Si", "2g", 0, 0.5, 0.8642]], "relaxed_in": "r²SCAN", "starting_structure": "a calculated one from the Alexandria database"}, "ground_state": {"method": "r²SCAN", "program": "our DFT code", "energy_above_hull_meV_per_atom": 17, "magnetic_order": "none"}, "notes_on_the_results": {"notes": ["Within 1.5 eV of the Fermi level the density of states, per eV and atom and averaged over about 0.1 eV, is highest (0.51) at the upper end of that range. Within 1.5 eV of the Fermi level it is lowest (0.038) at +0.65 eV."]}, "run_times": {"this_property": ["Our DFT code, r²SCAN single point with density of states, 2 runs (10 atoms, 324 k-points, 1,792-point k-mesh for the density of states): 23 s each on 16 vCPUs (AMD EPYC).", "Of these, the runs added for the analysis of the shells (methods run: r²SCAN) used 6.1 vCPU-minutes.", "Of these, the runs added for the analysis of the Fermi level (methods run: r²SCAN) used 6.1 vCPU-minutes.", "A calculation may also rest on runs that weren't added for it."]}}